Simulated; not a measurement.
{"formula": "As4Se2S3", "space_group": "C2/c", "property": "surface energy and band edges", "of": {"face": "(0 0 1)", "terminations": ["half a plane of S, with As at 0.82 Å beneath it as cut", "half a plane of S, with As at 0.82 Å beneath it as cut"]}, "method": {"name": "r²SCAN+rVV10 on a slab", "program": "dft"}, "notes": ["The cut leaves half of one plane on each side, and a face that ends in a whole plane can have very different values.", "The cut breaks 1.8 As–S (2.29 Å) bonds per nm², for the two new faces together.", "The slab's two sides end in the same planes, but their atoms may lie differently, so its energy and stress are their means, and any pair of numbers has one for each.", "The slab is bare and stoichiometric. A learned potential (PET-OMat) chose its cut and starting positions, from which r²SCAN+rVV10 relaxed it, with its middle held."], "caution": "Some of these results are doubtful; see the notes after them.", "structure": {"cell": {"a": 9.996, "b": 11.161, "c": 8.758, "beta": 109.2}, "sites": [["As", "8f", 0.1029, 0.0693, 0.1504], ["As", "8f", 0.1064, 0.4435, 0.4834], ["Se", "8f", 0.1782, 0.3725, 0.9019], ["S", "4e", 0, 0.3389, 0.25], ["S", "8f", 0.0788, 0.1266, 0.5742]], "relaxed_in": "r²SCAN+rVV10", "starting_structure": "a calculated one from the Alexandria database", "slab": {"atoms": 72, "thickness_A": 16.5, "surface_cell": {"a": 7.49, "b": 14.98, "gamma": 83.7}}}, "values": {"mean_surface_energy_J_per_m2": null, "ionisation_energy_eV": null, "electron_affinity_eV": null}, "ground_state": {"method": "r²SCAN+rVV10", "program": "dft", "energy_above_hull_meV_per_atom": 93, "magnetic_order": "none"}, "notes_on_the_results": {"notes": ["More than 3.5 Å below the face, neighbouring atoms move 0.5 Å against each other as the slab relaxes, so it may no longer be a piece of this crystal. So its figures are unreliable, and none is given as a value.", "The remaining notes are on the crystal's structure and ground state.", "At its size, the gap in r²SCAN+rVV10 is typically 20 to 40% too narrow, by our tests, and can be under half the real one."], "on_the_method": {"known_error": "None applies, since it gives no value."}}, "run_times": {"this_property": ["The learned potential PET-OMat, first guess at the structure, which DFT may not use (18 atoms): 12 s on 4 vCPUs (AMD EPYC).", "The learned potential PET-OMat, screening and relaxations of candidate slabs, 3 runs (at most 128 atoms): from 3.0 min (1 face) to 9.3 min (14 faces) on 16 vCPUs (AMD EPYC), summing to 16 min.", "r²SCAN+rVV10 relaxation in a fixed cell, 6 runs (cell with vacuum): from 28 s (36 atoms, 9 k-points, 6 steps) to 6.4 min (72 atoms, 6 k-points, 18 steps) on 16 vCPUs (AMD EPYC), summing to 12 min.", "r²SCAN+rVV10 single point, 17 runs: from 12 s (18 atoms, 80 k-points) to 7.2 min (108 atoms, 32 k-points, cell with vacuum) on 16 vCPUs, summing to 24 min.", "r²SCAN+rVV10 single point with band energies, 3 runs: from 7 s (18 atoms, 45 k-points, bands at 1 k-point) to 60 s (54 atoms, 12 k-points, bands at 17 k-points, cell with vacuum) on 16 vCPUs (AMD EPYC), summing to 77 s.", "HSE06 single point with band energies (18 atoms, 45 k-points, bands at 7 k-points): 54 s on 32 vCPUs (AMD EPYC).", "HSE06 single point, 2 runs (36 atoms, cell with vacuum): 70 s (4 k-points) and 2.0 min (6 k-points) on 16 vCPUs (AMD EPYC).", "Together these used 16 vCPU-hours.", "These runs were for 4 cuts of its faces together."]}}